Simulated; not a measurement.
{"formula": "Ba2MnAs2", "space_group": "Ibam", "property": "lattice thermal conductivity", "of": {"temperature_K": 300}, "method": {"name": "the phonons' Boltzmann equation with three-phonon, four-phonon and isotope scattering but none by spins, and wave-like tunnelling between branches, on forces from r²SCAN+rVV10", "program": "The DFT code, phono3py 4.13 and FourPhonon 1.3, with our own scripts for the force constants", "known_error": "In our test of r²SCAN near 300 K on 44 crystals that are bonded in three dimensions, it lay typically 13% above single crystals' measured values and 50% above polycrystals', and one in ten was off by a factor of 2. None of those was a metal or a magnet, or held hydrogen."}, "notes": ["The crystal is taken as perfectly ordered, and any mixing of its elements on one kind of site, as in a solid solution, would usually lower the conductivity, and greatly if their masses differ widely.", "The conductivity is a mean over directions, for the perfect lattice as it is at 0 K, whether or not that survives to this temperature.", "The force constants were fitted to the forces in 64 randomly displaced supercells, with Born charges found by perturbation theory with PBEsol+U, on the crystal as relaxed in that, with a U of 3.9 eV on Mn.", "The strongest bonds set the cubic forces' share, which says little of a loosely held atom.", "The carriers' medians are weighted by the heat that each mode carries, and that of the free path needn't be the product of the other two. These medians follow whichever modes still carry the heat, so more scattering can raise them.", "Branches are counted from the lowest at each wavevector.", "The phonons' mesh has 990 wavevectors, and a listed mode's share of the heat is that of all its equivalent wavevectors together. The modes nearest Γ also stand for the longer waves that the mesh misses, so their shares, and those of the lowest frequencies, depend on the mesh.", "Tunnelling between branches is in the conductivity, and is left out of the shares of the heat and of the medians.", "The heat capacity and the diffusivity too are the vibrations' alone.", "Wavevectors q are in the reciprocal axes of the conventional cell. After ≡ comes the shortest equivalent one.", "The remaining notes are on the crystal's structure and ground state.", "Without a U, the gap in r²SCAN+rVV10 of a compound with moments on an open d shell can be several times too narrow.", "r²SCAN+rVV10 can choose the wrong magnetic order, or give one to a crystal that really has none."], "structure": {"cell": {"a": 6.999, "b": 13.451, "c": 6.474}, "sites": [["Ba", "8j", 0.1846, 0.3579, 0], ["Mn", "4a", 0, 0, 0.25], ["As", "8j", 0.2025, 0.1069, 0]], "relaxed_in": "r²SCAN+rVV10", "starting_structure": "a calculated one from the Alexandria database"}, "values": {"conductivity_W_per_m_K": 1.9, "conductivity_by_axis_W_per_m_K": {"a": 1.7, "b": 1.4, "c": 2.5}, "isotopically_pure_conductivity_W_per_m_K": 1.9, "conductivity_in_100_nm_grains_W_per_m_K": 1.4, "conductivity_by_axis_within_one_100_nm_grain_W_per_m_K": {"a": 1.2, "b": 0.97, "c": 1.9}, "frequency_below_which_heat_is_carried_in_100_nm_grains_cm-1": {"50%": 44, "90%": 97}, "percent_of_heat_by_the_lowest_three_branches_in_100_nm_grains": 63, "lattice_thermal_diffusivity_mm2_per_s": 1.4, "isochoric_heat_capacity_MJ_per_m3_K": 1.32, "heat_carriers": {"median_free_path_nm": 25, "median_speed_km_per_s": 1.8, "median_lifetime_ps": 11, "percent_of_heat_capacity_that_carries_half_the_heat": 1.4}, "frequency_below_which_heat_is_carried_cm-1": {"50%": 37, "90%": 91}, "percent_of_heat_by_frequency_cm-1": {"0 to 20": 23, "20 to 40": 32, "40 to 60": 18, "60 to 80": 12, "80 to 100": 8, "100 to 120": 3, "over 120": 4}, "percent_of_heat_by_branch": {"1": 26, "2": 24, "3": 22, "4": 2, "5": 1, "6": 2, "7 to 30": 22}, "modes_that_carry_the_most_heat": [{"branch": 3, "at": "q = (1/9, 1/5, 1/11)", "equivalent_wavevectors": 8, "frequency_cm-1": 30, "speed_km_per_s": 3.4, "lifetime_ps": 25, "percent_of_heat": 2.6}, {"branch": 3, "at": "q = (0, 0, 1/11)", "equivalent_wavevectors": 2, "frequency_cm-1": 19, "speed_km_per_s": 4.0, "lifetime_ps": 47, "percent_of_heat": 1.9}, {"branch": 3, "at": "q = (0, 1/5, 1/11)", "equivalent_wavevectors": 4, "frequency_cm-1": 24, "speed_km_per_s": 3.4, "lifetime_ps": 32, "percent_of_heat": 1.8}, {"branch": 1, "at": "q = (0, 1/5, 0)", "equivalent_wavevectors": 2, "frequency_cm-1": 8, "speed_km_per_s": 1.6, "lifetime_ps": 240, "percent_of_heat": 1.8}, {"branch": 3, "at": "q = (1/9, 0, 1/11)", "equivalent_wavevectors": 4, "frequency_cm-1": 26, "speed_km_per_s": 3.6, "lifetime_ps": 26, "percent_of_heat": 1.7}, {"branch": 1, "at": "q = (0, 0, 1/11)", "equivalent_wavevectors": 2, "frequency_cm-1": 8, "speed_km_per_s": 1.8, "lifetime_ps": 200, "percent_of_heat": 1.7}, {"branch": 1, "at": "q = (1/9, 0, 0)", "equivalent_wavevectors": 2, "frequency_cm-1": 10, "speed_km_per_s": 1.8, "lifetime_ps": 150, "percent_of_heat": 1.5}, {"branch": 3, "at": "q = (1/9, 1/5, 0)", "equivalent_wavevectors": 4, "frequency_cm-1": 26, "speed_km_per_s": 3.4, "lifetime_ps": 24, "percent_of_heat": 1.5}], "heat_capacity_weighted_anharmonic_linewidth_percent_of_frequency": 2.0, "cubic_forces_at_classical_thermal_displacements_percent_of_harmonic": 19, "four_phonon_percent_of_heat_carrying_phonons_scattering": 6, "tunnelling_percent_of_conductivity": 6}, "ground_state": {"method": "r²SCAN+rVV10", "program": "dft", "energy_above_hull_meV_per_atom": 0, "magnetic_order": "antiferromagnetic"}, "notes_on_the_results": {"notes": ["The forces are those of the antiferromagnetic state that was calculated, at 0 K. Its spins then have less symmetry than the crystal, so the fit averages the force constants over their domains, and misses the harmonic forces by 0.6%. Heat that the spins carry is left out, and so is their scattering of phonons. That scattering would lower the lattice's part, above all where the spins are disordered. In our test at 300 K, MnF₂, MnO and MnTe, and NiO and Fe₂O₃ with a U, came out at 0.7 to 1.4 times their measured conductivities, but Cr₂O₃ at 3.4 times.", "The conductivity would be 7% higher without four-phonon scattering, and unchanged in the relaxation-time approximation.", "Our own correction for the longest sound waves, which phono3py's mesh samples poorly, gives 10% of the conductivity.", "The grains' walls are taken to scatter every phonon. The conductivity in grains includes 0.11 W/(m K) of tunnelling, which was calculated again with the walls' scattering added to the modes' widths. The values by axis within one grain include tunnelling.", "Tunnelling isn't calculated again for the mean values without four-phonon scattering and with one isotope of each element, but is held at 0.11 W/(m K).", "By the fitted force constants, the lowest optical mode at Γ is 66 cm⁻¹, moving the atoms mostly along b, with 87% of its kinetic energy on Ba; and the lowest mode of the waves that double the cell, at the zone-boundary point q = (0, 0, 1) ≡ (0, 1, 0), is 28 cm⁻¹, moving the atoms mostly along a, with 44% of its kinetic energy on Ba, 42% on As and 14% on Mn. Under 40 cm⁻¹ the fit can be off by tens of cm⁻¹, and can hide a weak instability. A mode can be low because its atoms are heavy, so these shares needn't show which atom is held most loosely.", "A separate calculation of its harmonic spectrum, by frozen waves, found no imaginary mode at its own wavevectors."]}, "run_times": {"this_property": ["Drawing of randomly displaced supercells: 2 s on 4 vCPUs (Intel Xeon).", "r²SCAN+rVV10 single point, 68 runs (spin-polarised): from 29 s (60 atoms, 6 k-points) to 3.0 min (100 atoms, 2×2×2 k-mesh) on 16 vCPUs (AMD EPYC), summing to 85 min.", "PBEsol+U single point (20 atoms, 25 k-points, spin-polarised): 22 s on 4 vCPUs (AMD EPYC).", "PBEsol+U single point, 2 runs (20 atoms, spin-polarised): 15 s (64 k-points) and 26 s (120 k-points) on 16 vCPUs (AMD EPYC).", "PBEsol+U relaxation (20 atoms, 50 k-points, spin-polarised, 5 steps): 22 s on 16 vCPUs (AMD EPYC).", "PBEsol+U single point with band energies, 2 runs (20 atoms, 64 k-points, spin-polarised): 16 s (bands at 5 k-points) and 63 s (bands at 89 k-points) on 16 vCPUs (AMD EPYC).", "PBEsol+U DFPT permittivity and Born charges with their ground state (20 atoms, 64 k-points, further k-points of its own for the field's response, spin-polarised): 8.8 min on 16 vCPUs (AMD EPYC).", "phono3py and FourPhonon, phonon Boltzmann transport with three-phonon scattering and randomly sampled four-phonon processes, after a fit of force constants to given forces (10 atoms, 990 three-phonon q-points): 4.0 min on 16 vCPUs (AMD EPYC).", "Together these used 27 vCPU-hours."]}}